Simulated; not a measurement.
{"subject": "Segregation of S to the coincidence interface of Mo(110) with N-terminated TiN(111)", "series": ["Guests at the coincidence interface of Mo(110) with N-terminated TiN(111), in which the guest changes", "S at the interfaces of Mo (bcc), in which the other material or the faces that meet changes"], "method": "Plane-wave PAW r²SCAN, at a cutoff of 510 eV, with no spin–orbit coupling, zero-point energy or entropy. The periodic cell has 174 sites and one guest for every 0.98 nm² of the interface, 7.7 Å from its images. Its size is fixed, and its second interface, whose atoms are held, is 12.5 Å away across the Mo. The learned potential PET-MAD proposed forms at the interface from 102 starts. r²SCAN relaxed 9 of those forms, mostly the likeliest to be lowest. The perfect crystal, in a cell of 128 sites, was searched likewise. The starts had the guest both on sites and in holes, and an atom that it replaces goes to the perfect crystal. A guest beside a vacancy wasn't tried, and a large one may lie lower there. Nor was it tried on the sites of the TiN or inside that, where it may lie lower. Relaxations ran to 0.015 eV/Å, looser than the program's default, on 4 k-points with a Gaussian smearing of 0.25 eV. Each energy is a single point on 27 k-points, at a smearing of 0.15 eV, with a search for lower electronic states, extrapolated to no smearing. In those the program solves a few k-points and interpolates to the rest, which isn't its default, and the search's trials take a coarser mesh. The other cells' meshes are about as dense. The other methods are such single points on r²SCAN's lowest structures, scaled to their own volume of Mo: PBEsol (480 eV, lengths × 0.9932) and RPBE (480 eV, lengths × 1.008). Neighbours are an element's atoms up to 1.25 times as far as its nearest. A segregation energy is a form's energy less that of the guest's lowest form in the perfect crystal, so a negative one means that the interface binds it. Whether the guest would dissolve or precipitate isn't tested.", "known_errors": "In our tests on 6 cases at interfaces, twice the area moved the lowest segregation energy by 0.04 eV on average (8% of the mean size, and at most 0.11 eV), and the change in the work of separation by 0.07 eV on average (8% of the mean size, and at most 0.18 eV). Harder searches on other potentials found a form over 0.05 eV lower, in the bulk or at the interface, in none of 20 random cases, and on the faces in 4 of 20. None of those tests had a compound wire or SiO2. ", "lab_check": "Too few measurements could be compared to pass or fail our segregation energies at interfaces. Against the only one, a loosely measured enthalpy at Al's interface with Al₂O₃, r²SCAN bound the guest too weakly, by 57% of the measured size.", "clean_interface": {"method": "r²SCAN", "surface_cells_of_wire_and_partner": [14, 13], "angle_between_their_shortest_lattice_vectors_deg": 0.8, "wire_strain_percent": 0, "partner_principal_strains_percent": [0.2, -2.7], "wire_thickness_A": 12.5, "partner_thickness_A": 8.9, "wire_atoms_in_a_full_layer": 14, "wire_atoms_added_at_the_interface": -1, "wires_outer_layers": [{"atoms": 13, "spacing_from_the_partners_first_layer_A": 1.27}], "pairs_across_the_interface": {"Mo-N": {"shortest_A": 2.07, "within_2.7_A": {"pairs_per_nm2": 39.7, "mean_A": 2.13}}, "Mo-Ti": {"shortest_A": 2.92, "within_3.77_A": {"pairs_per_nm2": 39.7, "mean_A": 3.05}}}, "work_of_separation_J_m2": 5.24, "parted_face": "The faces keep the interface's own arrangement or number of atoms, so they aren't both perfect.", "work_of_adhesion_against_a_perfect_face_J_m2": 4.75, "work_of_parting_one_layer_within_the_wire_J_m2": 5.84, "found_by": "learned potentials' searches over translations and the number of the wire's atoms, with the lowest forms relaxed in r²SCAN. The orientation and termination were chosen, and the interface was kept sharp."}, "in_the_perfect_crystal": [{"form": "in place of Mo", "r²SCAN": {"site_without_the_guest": {"neighbours": "14 Mo at a mean 2.91 Å", "Voronoi_volume_A3": 15.6}, "guest_to_neighbours_A": {"Mo": [2.55, 2.56, 2.58, 2.6, 2.84, 2.85, 2.88, 2.9, 2.96, 3.16, 3.18]}, "guest_Voronoi_volume_A3": 15.5, "largest_move_of_the_host_A": 0.04, "guest_Bader_charge_e": -1.05}}], "at_the_interface": [{"form": "in place of Mo, 1.4 Å from the plane", "such_places_per_nm2": 1.02, "r²SCAN": {"site_without_the_guest": {"neighbours": "3 N at a mean 2.12 Å and 8 Mo at a mean 2.91 Å", "Voronoi_volume_A3": 13.6}, "guest_off_that_site_A": 1.14, "guest_to_neighbours_A": {"Mo": [2.32, 2.38, 2.4, 2.44, 2.47], "N": [2.66, 2.79, 3.2, 3.22]}, "guest_Voronoi_volume_A3": 14.4, "largest_move_of_the_host_A": 0.17, "guest_Bader_charge_e": -0.99, "segregation_energy_eV": -1.03}}, {"form": "in place of Mo, 1.4 Å from the plane", "such_places_per_nm2": 1.02, "r²SCAN": {"site_without_the_guest": {"neighbours": "3 N at a mean 2.12 Å and 8 Mo at a mean 2.91 Å", "Voronoi_volume_A3": 13.5}, "guest_off_that_site_A": 1.21, "guest_to_neighbours_A": {"Mo": [2.32, 2.35, 2.43, 2.43, 2.45], "N": [2.65, 2.8, 3.19, 3.23]}, "guest_Voronoi_volume_A3": 14.4, "largest_move_of_the_host_A": 0.21, "guest_Bader_charge_e": -0.99, "segregation_energy_eV": -1.0}}, {"form": "in place of Mo, 1.5 Å from the plane", "such_places_per_nm2": 1.02, "r²SCAN": {"site_without_the_guest": {"neighbours": "3 N at a mean 2.12 Å and 9 Mo at a mean 2.95 Å", "Voronoi_volume_A3": 13.5}, "guest_off_that_site_A": 1.08, "guest_to_neighbours_A": {"Mo": [2.32, 2.37, 2.44, 2.46, 2.49], "N": [2.66, 2.8, 3.2, 3.26]}, "guest_Voronoi_volume_A3": 14.3, "largest_move_of_the_host_A": 0.25, "guest_Bader_charge_e": -0.99, "segregation_energy_eV": -0.96}}, {"form": "in place of Mo, 1.4 Å from the plane", "such_places_per_nm2": 1.02, "r²SCAN": {"site_without_the_guest": {"neighbours": "3 N at a mean 2.12 Å and 9 Mo at a mean 2.94 Å", "Voronoi_volume_A3": 13.5}, "guest_off_that_site_A": 1.27, "guest_to_neighbours_A": {"Mo": [2.32, 2.32, 2.41, 2.42, 2.46], "N": [2.64, 2.79, 3.16, 3.26]}, "guest_Voronoi_volume_A3": 14.5, "largest_move_of_the_host_A": 0.24, "guest_Bader_charge_e": -0.98, "segregation_energy_eV": -0.85}}, {"form": "in place of Mo, 3.0 Å from the plane", "such_places_per_nm2": 1.02, "r²SCAN": {"site_without_the_guest": {"neighbours": "13 Mo at a mean 2.91 Å", "Voronoi_volume_A3": 16.1}, "guest_off_that_site_A": 0.43, "guest_to_neighbours_A": {"Mo": [2.43, 2.48, 2.5, 2.52, 2.55, 2.75, 2.83]}, "guest_Voronoi_volume_A3": 15.1, "largest_move_of_the_host_A": 0.25, "guest_Bader_charge_e": -1.11, "segregation_energy_eV": -0.81}}, {"form": "in place of Mo, 1.5 Å from the plane", "such_places_per_nm2": 1.02, "r²SCAN": {"site_without_the_guest": {"neighbours": "3 N at a mean 2.13 Å and 9 Mo at a mean 2.94 Å", "Voronoi_volume_A3": 13.4}, "guest_off_that_site_A": 1.01, "guest_to_neighbours_A": {"Mo": [2.33, 2.35, 2.47, 2.49, 2.53, 2.81], "N": [2.66, 2.81, 3.18, 3.29]}, "guest_Voronoi_volume_A3": 14.2, "largest_move_of_the_host_A": 0.34, "guest_Bader_charge_e": -0.99, "segregation_energy_eV": -0.77}}, {"form": "in place of Mo, 3.0 Å from the plane (the roomiest site)", "such_places_per_nm2": 1.02, "r²SCAN": {"site_without_the_guest": {"neighbours": "12 Mo at a mean 2.89 Å and 3 N at a mean 4.04 Å", "Voronoi_volume_A3": 16.3}, "guest_off_that_site_A": 0.43, "guest_to_neighbours_A": {"Mo": [2.47, 2.49, 2.51, 2.55, 2.6, 2.77, 2.82]}, "guest_Voronoi_volume_A3": 15.5, "largest_move_of_the_host_A": 0.19, "guest_Bader_charge_e": -1.09, "segregation_energy_eV": -0.67}}, {"form": "in place of Mo, 1.4 Å from the plane (the tightest site)", "such_places_per_nm2": 1.02, "r²SCAN": {"site_without_the_guest": {"neighbours": "3 N at a mean 2.13 Å and 10 Mo at a mean 2.96 Å", "Voronoi_volume_A3": 13.3}, "guest_off_that_site_A": 1.0, "guest_to_neighbours_A": {"Mo": [2.3, 2.31, 2.43, 2.47, 2.47], "N": [2.63, 2.67, 3.12]}, "guest_Voronoi_volume_A3": 14.0, "largest_move_of_the_host_A": 0.18, "guest_Bader_charge_e": -0.96, "segregation_energy_eV": -0.36}}], "lowest_form": {"segregation_energy_eV": {"r²SCAN": -1.03, "PBEsol": -0.33, "RPBE": -0.84}, "agreement": "The methods agree on the sign. In r²SCAN, PBEsol and RPBE the interface binds the guest. They span 0.70 eV, or 68% of the largest."}, "cohesion": {"method": "The cell is parted between its two materials by 13 Å of vacuum, with a dipole correction, and relaxed. The change in the work of separation is the guest's energy on the faces less that in its lowest form at the interface (Rice and Wang's measure), so a positive one strengthens it and a negative one embrittles it. This is ideal brittle parting, with no plasticity, and it matters only as far as the guest gathers there. r²SCAN relaxed 10 forms on the faces, all but one from the potential. Some places that would also draw an added Mo atom out of the perfect crystal aren't counted for an added guest. The two materials stay joined at the cell's second interface.", "lab_check": "This sort missed its lab check, of the sign of a guest's effect on adhesion. With the guest in the lowest form that counted on either face, r²SCAN (in some cases r²SCAN+rVV10) had the right sign in 12 of 13 cases where it lowers a measured adhesion, and in 6 of 11 where it raises one (3 of 11 before we found values on oxides' faces unsound, and stopped counting them). With the guest kept on the wire's face those were 9 of 13 and 9 of 11. Most of the measurements are loose, and a bare face can be far more reactive than a real one.", "doubts": ["Some of these results are doubtful; see the notes after them."], "with_the_guest_on_the_face_of_the_wire": {"form": "added, 0.6 Å beyond the outermost plane of the face of Mo", "r²SCAN": {"guest_to_neighbours_A": {"Mo": [2.42, 2.42, 2.75, 2.75, 2.76]}, "largest_move_of_the_host_A": 0.1, "guest_Bader_charge_e": -1.07, "change_in_work_function_eV": 0.07, "segregation_energy_eV": -5.15}, "change_in_work_of_separation_eV_per_guest": {"r²SCAN": -4.12, "PBEsol": -4.27, "RPBE": -3.83}}, "with_the_guest_on_the_face_of_the_other_material": {"form": "added, 1.1 Å beyond the outermost plane of the face of TiN", "r²SCAN": {"guest_to_neighbours_A": {"N": [1.68, 1.68]}, "largest_move_of_the_host_A": 0.29, "guest_Bader_charge_e": 1.15, "change_in_work_function_eV": -0.92}}, "notes_on_the_results": {"doubts": ["So its faces are metastable, and the value of a guest that disturbs them is unsure by up to about 1.4 eV."]}}, "structure": {"about": "The lowest form at the interface, relaxed in r²SCAN, in Å, from the guest outwards. The interface is normal to z.", "cell": [[7.276, 2.573, 0.0], [-1.819, 12.863, 0.0], [-0.276, -3.55, 21.373]], "atoms": "S 0.00 0.00 0.00; Mo -0.59 -1.62 -1.56; Mo -1.42 1.15 -1.53; Mo 1.41 1.10 -1.60; Mo 0.44 2.26 0.82; Mo 2.28 -0.41 0.85; N 0.87 -1.27 2.17; N -0.93 1.50 2.16; Mo 2.16 -1.60 -1.52; N -2.18 -1.17 2.03; N 2.04 1.43 2.03; Mo 0.98 -2.99 0.80; Ti 0.65 0.52 3.23; Mo -2.48 2.28 0.82; Mo -2.04 -2.95 0.82; Mo 0.38 -0.24 -3.77; Ti -0.72 -1.98 3.18; Mo -3.70 -0.43 0.88; Mo -3.26 -1.55 -1.54; Ti -2.25 0.50 3.22; Mo 0.47 3.67 -1.54; N -0.57 -3.78 2.04; Mo 0.34 -4.15 -1.49; Mo -2.34 -0.23 -3.77; Mo -0.51 2.34 -3.76; N 3.76 -1.22 2.07; N 0.51 3.94 2.11; Ti 2.28 -2.08 3.33; N -0.77 -0.34 4.47; Mo -2.27 3.66 -1.51; N -3.85 1.38 2.09; Ti -0.90 3.10 3.39; Mo 1.27 -2.83 -3.74; Mo 3.10 -0.25 -3.75; Ti 3.60 0.53 3.25; Mo 3.87 -2.91 0.79; Mo -0.98 4.76 0.81; Mo -1.46 -2.84 -3.76; N 2.37 -3.81 2.09; Mo 2.22 2.37 -3.79; N 2.17 -0.34 4.48; Ti 2.05 3.10 3.35; Mo -2.41 -4.16 -1.50; N 0.61 2.23 4.53; Mo 3.20 3.65 -1.50; N -2.41 3.96 2.14; Mo 1.91 4.76 0.80; Mo 3.08 -4.14 -1.48; N 0.80 -2.92 4.49; Mo -3.24 2.35 -3.76; N -2.34 2.22 4.56; Mo -0.54 -5.52 0.78; N -2.14 -2.91 4.46; Ti 0.84 -4.64 3.33; N -3.72 -0.35 4.49; Ti 0.74 -1.21 5.73; Ti -3.82 3.07 3.38; Ti -0.84 1.35 5.75; Mo 2.34 -5.53 0.79; Ti -2.07 -4.64 3.31; Mo 4.00 -2.84 -3.73; Mo -0.55 -1.52 -5.95; Mo -3.87 4.77 0.80; Mo 1.27 1.06 -5.98; Mo -1.45 1.05 -5.99; Ti 2.10 1.34 5.73; Ti -2.22 -1.21 5.72; Mo 1.31 4.91 -3.76; Mo -1.42 4.91 -3.75; Mo -0.48 6.17 -1.49; Mo 2.18 -1.53 -5.95; N 3.76 -2.94 4.54; Mo -0.54 -5.40 -3.73; Ti 0.53 5.64 3.38; N -0.93 4.82 4.60; Mo 2.27 6.20 -1.50; N 0.88 -6.38 2.10; Ti 3.78 -4.65 3.35; Ti -0.66 -3.78 5.75; N 2.00 4.80 4.57; Ti 3.68 -1.21 5.74; Mo -3.29 -1.52 -5.97; Mo -1.43 -6.69 -1.48; N -2.01 -6.37 2.09; N 0.66 0.50 6.96; Mo 0.39 3.63 -6.01; Ti -3.78 1.35 5.78; Ti 0.56 3.93 5.83; N 1.96 6.48 2.11; N -0.61 -5.50 4.54; Mo 0.38 -4.11 -5.92; N -0.73 -2.05 6.92; Ti 2.29 -3.80 5.79; N -2.27 0.50 6.99; Mo -2.33 3.62 -5.99; Mo -4.16 4.90 -3.74; Ti -2.38 3.95 5.87; N 2.32 -5.50 4.56; N 2.22 -2.05 6.94; Mo -2.36 -4.11 -5.93; Mo 3.11 3.63 -6.00; N -0.88 3.07 7.06; Mo 3.11 -4.11 -5.93; N 2.06 3.07 7.03; Ti -0.57 -7.21 3.38; N -3.66 -2.06 6.93; Mo 0.38 -0.26 -8.21; Ti -0.75 -0.36 8.19; Mo 0.38 7.47 -3.73; N 0.82 -4.63 7.01; Ti 2.19 -0.33 8.16; Ti 0.63 2.18 8.24; Mo -2.35 -0.26 -8.22; Mo -0.51 6.18 -5.96; N -3.81 3.07 7.10; Mo -0.53 2.33 -8.28; N -2.12 -4.62 6.97; Ti 0.75 -2.87 8.13; Ti 0.87 -6.36 5.83; Mo -1.44 -2.79 -8.11; Mo 1.28 -2.81 -8.13; Mo 3.09 -0.24 -8.17; Mo 2.21 2.31 -8.25; Ti -2.31 2.20 8.26; Ti -2.07 -6.36 5.81; Mo 2.22 6.19 -5.97; Ti -2.17 -2.88 8.14; Ti 1.98 6.49 5.86; Ti -3.71 -0.37 8.20; N 0.53 5.64 7.10; Mo -3.25 6.18 -5.94; Mo -3.28 2.36 -8.28; N 3.77 -4.65 7.06; Ti 3.68 -2.87 8.16; N 0.72 -1.20 9.33; Mo 4.01 -2.83 -8.12; N -2.03 -8.08 4.58; N -0.88 1.19 9.49; Ti -0.92 4.80 8.30; N -2.25 -1.26 9.33; N 2.10 1.25 9.37; Mo 1.28 4.93 -8.25; Mo -1.45 4.94 -8.24; Mo -0.53 -5.40 -8.14; Ti 2.01 4.82 8.32; Ti -0.67 -5.46 8.19; N -0.59 -7.22 7.10; Ti 2.28 -5.47 8.25; N -0.64 -3.63 9.49; N 0.64 3.76 9.52; N -3.77 1.22 9.47; N 2.23 -3.63 9.49; Mo -4.16 4.92 -8.23; N -2.23 3.80 9.56; Mo -1.52 0.98 -10.44; Mo -0.51 -1.62 -10.46; Mo 1.18 0.90 -10.50; N -3.60 -3.70 9.39; Mo 2.32 -1.63 -10.42; Mo 0.41 3.57 -10.39; Mo 0.37 7.46 -8.15; Mo 0.35 -4.11 -10.33; Mo -2.28 -4.00 -10.24; Mo 3.95 0.94 -10.49; Mo 3.07 3.57 -10.38; Mo -2.22 3.73 -10.55; N 0.68 -6.17 9.58; N -2.19 -6.17 9.54; Ti -2.06 -8.07 8.36; N 3.68 -6.26 9.69; Mo -0.49 6.28 -10.53; Mo 2.34 6.28 -10.58; Mo -3.38 6.35 -10.55; Mo 1.18 8.67 -10.32"}, "run_times": ["relaxations with the learned potential PET-MAD, which propose the guest's sites, 3 runs (128 to 174 atoms): 98 to 562 s each on 16 vCPUs (AMD EPYC).", "r²SCAN relaxation, 17 runs (128 to 175 atoms): 151 to 2,116 s each on 8 vCPUs (AMD EPYC, Intel Xeon).", "r²SCAN single point, with a search for lower electronic states, in the DFT code, 2 runs (128 to 174 atoms): 35 to 81 s each on one H200.", "r²SCAN single point, with a search for lower electronic states, in the DFT code, 2 runs (128 to 174 atoms): 661 to 954 s each on 16 vCPUs (AMD EPYC).", "PBEsol stresses of the perfect crystal, for its lattice, in the DFT code (1 atoms): 5 s on 16 vCPUs (AMD EPYC).", "PBEsol single point, with a search for lower electronic states, in the DFT code, 2 runs (128 atoms): 269 to 333 s each on 16 vCPUs (AMD EPYC, Intel Xeon).", "RPBE stresses of the perfect crystal, for its lattice, in the DFT code (1 atoms): 4 s on 16 vCPUs (AMD EPYC).", "RPBE single point, with a search for lower electronic states, in the DFT code, 2 runs (128 atoms): 164 to 279 s each on 16 vCPUs (AMD EPYC, Intel Xeon).", "r²SCAN single point, with a search for lower electronic states, in the DFT code, 11 runs (174 to 175 atoms): 46 to 94 s each on one H100.", "PBEsol single point, with a search for lower electronic states, in the DFT code, 4 runs (174 to 175 atoms): 29 to 53 s each on one H100.", "PBEsol single point, with a search for lower electronic states, in the DFT code, 2 runs (174 atoms): 30 to 34 s each on one H200.", "RPBE single point, with a search for lower electronic states, in the DFT code, 4 runs (174 to 175 atoms): 33 to 40 s each on one H100.", "RPBE single point, with a search for lower electronic states, in the DFT code, 2 runs (174 atoms): 33 to 40 s each on one H200.", "r²SCAN relaxation (174 atoms): 18 s on one H200.", "r²SCAN relaxation, 14 runs (174 to 175 atoms): 20 to 42 s each on one H100."]}